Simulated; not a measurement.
{"material": "amorphous SiO₂/largely crystalline HfO₂ with an oxide layer of 75% W and 25% Ce", "family": "dipole layers between amorphous silica and largely crystalline hafnia", "design": {"dopant": "W", "codopant": "Ce", "share": 25}, "added_cations_1e14_per_cm2": {"Ce": 1.81, "W": 5.44}, "method": "Learned potentials made this structure. NEP89 quenched the two films, and PET-MAD relaxed them, and then, with every mass set to 25 u, melted the middle of the stack at 5000 K, held it at 3200 K for 4.5 ps, cooled it to 1400 K in 9 ps and then to 100 K, and relaxed it. r²SCAN at 500 eV (PAW, Γ point, dipole correction) then relaxed it for up to 12 steps, towards 0.12 eV/Å. Atoms tagged 0 stayed where the potentials put them, and those tagged 2 moved as one body. The undoped stacks' and crystalline oxides' values were calculated beforehand in the DFT code, with the same PAW files. A threshold shift is the vacuum step of a blank, which is the same stack with a layer of HfO₂, less this stack's.", "check_against_measurements": "This method missed its check: for six elements, differences between mean shifts were 0.32 V off, where 0.25 was allowed and predicting no change gives 0.44. That supports a large change's direction, and not its size. The other quantities are unchecked. No measured shift was compared for Ce. No measured shift was compared for W.", "limits": "There is no silicon channel, gate metal or fixed charge, and the layer was put at the interface by hand. The potentials have no explicit long-range electrostatics. PET-MAD's energies favour large dipoles more than r²SCAN's do, so it probably exaggerates differences between layers. The slab's free faces can set its gap. The melt's height is fixed by an assumed volume for each oxide, which the added thickness mostly repeats.", "note": "This is one small glass. Its step scatters from glass to glass by 0.6 to 1.2 V, depending on the layer, so only the mean of many is a prediction. A state's shares are as the DFT code divides it among the atoms, and another division would give other shares.", "zero_of_the_shifts": "The blank only adds HfO₂ to HfO₂, which should shift nothing, yet its vacuum step lies 0.26 ± 0.05 V from that of the stack with no layer, for an unknown cause. So the zero of these shifts is unsure by about that much, and those from the blank were mostly more negative than the measured ones.", "threshold_shift_of_all_cells_V": {"mean": -0.38, "standard_error": 0.066, "cells": 123, "mean_from_the_stack_with_no_layer": -0.108}, "r2SCAN": {"vacuum_step_hafnia_less_silica_eV": -1.651, "slab_gap_eV": 1.531, "highest_filled_state_shares": {"Si": 0.01, "O": 0.93, "Hf": 0.01, "W": 0.01, "Ce": 0.04}, "lowest_empty_state_shares": {"Si": 0.0, "O": 0.04, "Hf": 0.0, "W": 0.0, "Ce": 0.96}, "threshold_shift_V": -0.133, "largest_force_left_eV_per_angstrom": 0.373, "dopants": {"Ce": {"effective_coordination_number": 5.23, "oxygen_bond_angstrom": 2.265, "share_of_its_oxygens_on_Si": 0.33, "share_of_its_oxygens_on_Hf": 0.33}, "W": {"effective_coordination_number": 4.12, "oxygen_bond_angstrom": 1.806, "share_of_its_oxygens_on_Si": 0.15, "share_of_its_oxygens_on_Hf": 0.42}}, "Si_O_Si_bridges": 44, "oxygens_on_one_Si": 8, "O_O_bonds": 0}, "structure_from_the_learned_potentials": {"cell_angstrom": [10.5, 10.5, 31.0], "elements": "Si Si Si O O Si O Si O O O O O Si O Si O Si O O O Si O O Si O O O O O Si Si Si O Si Si O Si O O O O Si O Si O O O O O Si Si O O O Si Si O O O Si O O Si O O O O O O O O O O Hf O Hf Hf Hf O O Hf O O O O O O Hf Hf O Hf Hf O O Hf Hf O O Hf Hf Hf O O O Hf O Hf O Hf Hf O O O O O Hf O O Hf O O O O O O O O O O Hf O O O O O Hf O O Hf O O O Hf O O O O O O W W O W W O O W O O O O Ce O O O O O O Ce O O O W", "tags": "011111111000010101011101111100100011001111100111110000000001000010010111211122221121122112212122121221212111221211121122111121211211222121222221111111111111111111111111111111", "positions_angstrom": [[6.223, 4.49, 6.784], [6.272, 4.571, 9.862], [8.336, 2.571, 10.995], [3.813, 2.968, 12.331], [0.204, 7.984, 15.975], [1.685, 5.926, 10.47], [1.008, 4.934, 9.445], [1.714, 8.436, 15.557], [0.67, 7.112, 11.021], [4.187, 0.811, 6.134], [7.568, 8.087, 6.236], [6.368, 3.982, 8.312], [7.666, 4.291, 6.036], [4.942, 7.132, 12.611], [9.73, 7.758, 7.717], [4.285, 1.422, 12.229], [4.166, 2.169, 8.328], [6.409, 0.601, 14.207], [9.373, 4.705, 7.971], [7.479, 1.684, 14.791], [3.294, 0.382, 12.987], [2.801, 9.337, 12.934], [4.89, 8.663, 6.589], [0.92, 6.196, 14.125], [7.294, 8.314, 14.086], [6.888, 6.054, 10.235], [6.472, 7.34, 13.073], [6.744, 9.121, 10.739], [3.679, 10.112, 8.427], [10.27, 10.38, 7.444], [7.297, 10.303, 9.725], [9.988, 9.17, 8.458], [6.169, 7.696, 7.044], [6.127, 0.39, 8.609], [6.288, 7.605, 10.225], [3.914, 4.491, 11.803], [9.416, 6.224, 5.687], [9.2, 7.764, 6.182], [9.601, 3.194, 10.187], [2.409, 5.024, 11.566], [4.029, 8.284, 13.339], [1.648, 8.951, 13.989], [1.661, 8.236, 10.277], [8.571, 9.499, 9.135], [10.389, 3.931, 8.983], [4.89, 7.443, 11.023], [7.918, 1.076, 10.522], [7.057, 3.516, 10.783], [2.619, 7.036, 9.68], [7.276, 9.859, 13.638], [9.216, 4.729, 6.341], [3.746, 9.859, 6.807], [6.428, 7.874, 8.668], [5.076, 3.48, 6.179], [2.205, 9.547, 6.267], [0.645, 10.102, 6.111], [0.906, 2.618, 6.442], [0.977, 9.071, 9.078], [0.717, 1.18, 5.639], [4.732, 4.526, 10.392], [3.995, 2.358, 6.708], [5.842, 6.102, 6.746], [2.51, 2.918, 6.316], [4.596, 0.791, 9.09], [4.424, 0.959, 10.671], [0.59, 2.769, 8.062], [10.373, 3.712, 5.765], [2.325, 9.171, 11.395], [10.183, 8.895, 5.416], [2.678, 9.544, 16.263], [5.731, 1.337, 12.929], [4.554, 5.574, 12.853], [9.776, 4.704, 23.762], [8.517, 8.822, 18.303], [9.681, 7.369, 17.79], [6.303, 3.616, 19.803], [1.027, 0.569, 24.055], [6.276, 8.477, 25.152], [2.772, 3.231, 25.154], [6.276, 9.951, 23.763], [6.069, 6.006, 20.069], [9.928, 7.629, 21.525], [6.275, 1.979, 23.569], [0.962, 1.323, 21.945], [4.48, 0.711, 21.852], [4.524, 1.934, 25.527], [1.026, 1.939, 25.527], [6.231, 8.764, 19.761], [6.26, 2.182, 21.396], [9.775, 3.233, 25.154], [2.777, 9.954, 23.768], [8.01, 9.904, 19.94], [6.272, 3.23, 25.154], [8.034, 8.543, 21.481], [1.026, 7.187, 25.528], [9.779, 8.482, 25.156], [4.764, 10.048, 20.122], [2.776, 1.981, 23.569], [1.725, 0.782, 19.612], [4.525, 0.567, 24.054], [4.523, 5.816, 24.047], [7.928, 4.839, 20.302], [6.279, 7.228, 23.565], [7.128, 4.292, 15.189], [8.021, 1.934, 25.525], [9.591, 2.182, 21.508], [4.6, 8.584, 21.666], [2.816, 2.034, 21.397], [8.026, 7.184, 25.521], [1.025, 5.82, 24.051], [6.275, 7.451, 21.419], [1.022, 4.381, 25.581], [10.098, 1.035, 16.938], [7.883, 3.326, 21.772], [8.865, 7.869, 13.888], [4.524, 4.375, 25.575], [1.066, 5.043, 19.726], [1.006, 6.124, 21.862], [9.782, 1.983, 23.571], [2.776, 8.48, 25.154], [2.909, 6.142, 19.923], [5.652, 2.674, 17.015], [1.307, 8.667, 21.55], [8.127, 6.109, 21.846], [8.024, 4.377, 25.577], [4.478, 6.025, 21.976], [9.778, 9.954, 23.767], [8.103, 0.792, 21.892], [10.0, 9.531, 20.464], [6.275, 4.701, 23.762], [2.923, 7.39, 21.466], [9.874, 3.999, 20.455], [4.527, 7.182, 25.521], [2.774, 7.231, 23.567], [9.786, 7.233, 23.568], [1.47, 5.775, 17.778], [8.024, 5.816, 24.05], [0.757, 8.839, 18.277], [2.772, 4.703, 23.766], [8.025, 0.566, 24.054], [4.528, 9.624, 25.579], [8.024, 9.626, 25.58], [1.028, 9.629, 25.584], [4.436, 4.698, 20.311], [10.222, 6.735, 19.708], [4.57, 3.285, 21.763], [5.324, 0.073, 15.268], [3.068, 4.472, 15.679], [4.883, 6.395, 17.009], [3.956, 4.333, 18.256], [9.791, 2.297, 18.045], [8.376, 3.26, 14.337], [9.269, 1.363, 19.587], [3.148, 5.562, 16.964], [4.318, 1.78, 17.792], [8.15, 5.771, 18.47], [9.754, 3.146, 15.325], [9.772, 6.395, 14.537], [8.3, 3.208, 17.684], [4.019, 1.84, 19.626], [2.912, 1.916, 16.866], [8.997, 5.05, 13.604], [6.607, 4.753, 17.27], [6.448, 0.768, 19.943], [6.641, 8.114, 15.547], [0.699, 3.372, 18.339], [2.778, 7.184, 15.873], [2.326, 3.772, 20.657], [9.214, 6.012, 16.218], [4.689, 8.78, 16.306], [4.686, 10.449, 17.983], [3.014, 8.896, 19.782], [8.688, 2.598, 12.578], [1.26, 9.598, 19.774]]}, "structure_after_r2SCAN": {"cell_angstrom": [10.5, 10.5, 31.0], "elements": "Si Si Si O O Si O Si O O O O O Si O Si O Si O O O Si O O Si O O O O O Si Si Si O Si Si O Si O O O O Si O Si O O O O O Si Si O O O Si Si O O O Si O O Si O O O O O O O O O O Hf O Hf Hf Hf O O Hf O O O O O O Hf Hf O Hf Hf O O Hf Hf O O Hf Hf Hf O O O Hf O Hf O Hf Hf O O O O O Hf O O Hf O O O O O O O O O O Hf O O O O O Hf O O Hf O O O Hf O O O O O O W W O W W O O W O O O O Ce O O O O O O Ce O O O W", "tags": "011111111000010101011101111100100011001111100111110000000001000010010111211122221121122112212122121221212111221211121122111121211211222121222221111111111111111111111111111111", "positions_angstrom": [[6.223, 4.49, 6.784], [6.29, 4.57, 9.855], [8.329, 2.556, 10.956], [3.871, 2.966, 12.331], [0.45, 7.846, 15.978], [1.721, 5.924, 10.472], [1.01, 4.906, 9.495], [1.952, 8.286, 15.532], [0.715, 7.117, 11.025], [4.187, 0.811, 6.134], [7.568, 8.087, 6.236], [6.368, 3.982, 8.312], [7.666, 4.291, 6.036], [5.065, 7.102, 12.586], [9.73, 7.758, 7.717], [4.357, 1.422, 12.245], [4.166, 2.169, 8.328], [6.541, 0.593, 14.208], [9.373, 4.705, 7.971], [7.687, 1.618, 14.745], [3.379, 0.353, 12.99], [2.929, 9.297, 12.913], [4.89, 8.663, 6.589], [1.013, 6.048, 14.068], [7.475, 8.292, 13.966], [6.941, 6.042, 10.215], [6.62, 7.306, 12.981], [6.755, 9.105, 10.736], [3.679, 10.112, 8.427], [10.27, 10.38, 7.444], [7.289, 10.294, 9.718], [9.988, 9.17, 8.458], [6.169, 7.696, 7.044], [6.127, 0.39, 8.609], [6.324, 7.586, 10.216], [3.966, 4.494, 11.808], [9.416, 6.224, 5.687], [9.2, 7.764, 6.182], [9.583, 3.169, 10.149], [2.473, 5.062, 11.584], [4.208, 8.295, 13.328], [1.816, 8.832, 13.979], [1.696, 8.232, 10.261], [8.571, 9.499, 9.135], [10.389, 3.931, 8.983], [4.923, 7.397, 11.004], [7.904, 1.059, 10.526], [7.05, 3.503, 10.782], [2.631, 7.025, 9.639], [7.332, 9.836, 13.55], [9.216, 4.729, 6.341], [3.746, 9.859, 6.807], [6.428, 7.874, 8.668], [5.076, 3.48, 6.179], [2.205, 9.547, 6.267], [0.645, 10.102, 6.111], [0.906, 2.618, 6.442], [0.977, 9.071, 9.078], [0.717, 1.18, 5.639], [4.752, 4.544, 10.384], [3.995, 2.358, 6.708], [5.842, 6.102, 6.746], [2.51, 2.918, 6.316], [4.596, 0.791, 9.09], [4.483, 0.963, 10.682], [0.59, 2.769, 8.062], [10.373, 3.712, 5.765], [2.426, 9.125, 11.381], [10.183, 8.895, 5.416], [2.911, 9.392, 16.243], [5.79, 1.349, 12.978], [4.652, 5.557, 12.861], [10.278, 4.65, 23.824], [8.954, 8.644, 18.373], [10.041, 7.155, 17.833], [6.842, 3.547, 19.835], [1.528, 0.515, 24.117], [6.777, 8.424, 25.214], [3.273, 3.177, 25.216], [6.777, 9.897, 23.824], [6.6, 5.933, 20.139], [10.377, 7.53, 21.58], [6.777, 1.925, 23.631], [1.512, 1.2, 21.905], [4.993, 0.676, 21.921], [5.025, 1.88, 25.589], [1.527, 1.885, 25.589], [6.689, 8.658, 19.855], [6.799, 2.1, 21.435], [10.277, 3.179, 25.216], [3.278, 9.9, 23.83], [8.434, 9.792, 19.964], [6.774, 3.176, 25.216], [8.493, 8.468, 21.554], [1.527, 7.133, 25.59], [10.28, 8.428, 25.218], [5.217, 9.934, 20.224], [3.278, 1.928, 23.63], [1.691, 0.651, 19.2], [5.027, 0.514, 24.116], [5.025, 5.762, 24.109], [8.482, 4.752, 20.399], [6.78, 7.174, 23.627], [7.369, 4.151, 15.367], [8.523, 1.881, 25.587], [10.097, 2.04, 21.54], [5.06, 8.519, 21.752], [3.371, 2.016, 21.491], [8.528, 7.131, 25.583], [1.526, 5.767, 24.113], [6.749, 7.374, 21.497], [1.523, 4.328, 25.642], [10.613, 1.028, 16.895], [8.408, 3.242, 21.83], [9.053, 7.873, 13.797], [5.026, 4.322, 25.637], [1.549, 4.948, 19.776], [1.499, 6.044, 21.941], [10.283, 1.93, 23.632], [3.278, 8.426, 25.216], [3.357, 6.14, 20.001], [6.073, 2.442, 17.281], [1.7, 8.585, 21.593], [8.607, 6.027, 21.939], [8.525, 4.323, 25.638], [4.956, 5.977, 22.032], [10.28, 9.9, 23.829], [8.564, 0.717, 21.956], [10.404, 9.424, 20.487], [6.776, 4.647, 23.824], [3.343, 7.372, 21.546], [10.406, 3.84, 20.542], [5.028, 7.129, 25.582], [3.276, 7.177, 23.629], [10.288, 7.179, 23.63], [1.885, 5.717, 17.846], [8.526, 5.762, 24.111], [1.201, 8.476, 18.359], [3.274, 4.65, 23.827], [8.527, 0.512, 24.116], [5.029, 9.57, 25.641], [8.526, 9.572, 25.642], [1.529, 9.576, 25.646], [4.927, 4.714, 20.36], [10.545, 6.504, 19.814], [5.096, 3.213, 21.729], [5.551, 0.121, 15.386], [3.516, 4.323, 15.763], [5.206, 6.425, 16.957], [4.462, 4.448, 18.323], [10.337, 2.16, 18.132], [8.564, 3.207, 14.294], [9.617, 1.254, 19.64], [3.542, 5.504, 16.973], [4.732, 1.39, 17.777], [8.578, 5.589, 18.497], [10.043, 3.018, 15.081], [9.899, 6.371, 14.513], [8.878, 3.091, 17.696], [4.255, 1.494, 19.584], [3.37, 1.685, 16.829], [9.002, 5.057, 13.625], [7.021, 4.535, 17.421], [6.87, 0.686, 19.973], [6.89, 8.06, 15.445], [1.199, 3.322, 18.387], [3.016, 7.017, 15.786], [2.866, 3.71, 20.677], [9.402, 5.943, 16.203], [4.935, 8.624, 16.193], [5.129, 10.082, 18.021], [3.407, 8.992, 19.914], [8.747, 2.607, 12.522], [1.605, 9.494, 19.726]]}, "run_times": ["melt and quench of 2 cells with the learned potential PET-MAD, 64 runs (174 atoms): 2,205 to 5,605 s each on 4 vCPUs (AMD EPYC, Intel Xeon).", "r²SCAN relaxation, 128 runs (174 atoms): 479 to 16,549 s each on 16 vCPUs (AMD EPYC, Intel Xeon).", "HSE06 single point, 4 runs (174 atoms): 662 to 1,140 s each on 16 vCPUs (AMD EPYC, Intel Xeon)."]}